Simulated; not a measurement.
{"formula": "C9H16BF4FeN5O3", "space_group": "Cc", "property": "electric field gradients and quadrupole couplings", "method": {"name": "r²SCAN+rVV10", "program": "dft", "known_error": "In our tests on 74 crystals, 83 quadrupole couplings of various elements lay typically 10% from the measured ones, and within 25% four times in five, though small ones can be far off."}, "notes": ["The gradients are for atoms at rest. Vzz is the tensor's principal value of largest size. A coupling is the size of eQVzz/h, for the isotope's tabulated quadrupole moment Q (Stone, IAEA, INDC(NDS)-0833, 2021). A site's number counts its element's sites in the structure's order.", "Our tests had no ²H, and no ¹⁴N in a molecule. Where water or a CH₃, NH₃ or NH₄ group turns, a measured coupling is an average, and can be far smaller."], "caution": "Some of these results are doubtful; see the notes after them.", "structure": {"cell": {"a": 8.998, "b": 14.764, "c": 11.233, "beta": 96.04}, "sites": [["Fe", "4a", 0.0009, 0.1986, -0.0003], ["B", "4a", 0.0741, 0.3087, 0.6343], ["C", "4a", 0.0573, 0.4676, 0.3651], ["C", "4a", 0.1347, 0.0059, 0.7356], ["C", "4a", 0.1718, 0.0065, 0.1076], ["C", "4a", 0.2045, 0.4216, 0.3468], ["C", "4a", 0.2331, 0.4147, 0.2159], ["C", "4a", 0.2888, 0.061, 0.5757], ["C", "4a", 0.3413, 0.4378, 0.9192], ["C", "4a", 0.4491, 0.4309, 0.4793], ["C", "4a", 0.4696, 0.4177, 0.9881], ["O", "4a", 0.2825, 0.2175, 0.9178], ["O", "4a", 0.3068, 0.1977, 0.3435], ["O", "4a", 0.4866, 0.2628, 0.7427], ["N", "4a", 0.0347, 0.001, 0.5241], ["N", "4a", 0.1695, 0.2053, 0.953], ["N", "4a", 0.3297, 0.4692, 0.4154], ["N", "4a", 0.3802, 0.2442, 0.4067], ["N", "4a", 0.4899, 0.2833, 0.6444], ["H", "4a", 0.0193, 0.1468, 0.5134], ["H", "4a", 0.0427, 0.4685, 0.8163], ["H", "4a", 0.0498, 0.0423, 0.2578], ["H", "4a", 0.0488, 0.4786, 0.4602], ["H", "4a", 0.0944, 0.0746, 0.7485], ["H", "4a", 0.1389, 0.3813, 0.1644], ["H", "4a", 0.2018, 0.355, 0.3873], ["H", "4a", 0.2143, 0.0746, 0.0965], ["H", "4a", 0.2355, 0.005, 0.2968], ["H", "4a", 0.245, 0.482, 0.1779], ["H", "4a", 0.2564, 0.1305, 0.5945], ["H", "4a", 0.2608, 0.3949, 0.8692], ["H", "4a", 0.3073, 0.0556, 0.4817], ["H", "4a", 0.3336, 0.3753, 0.2059], ["H", "4a", 0.3937, 0.0455, 0.6294], ["H", "4a", 0.4665, 0.0778, 0.832], ["F", "4a", 0.0521, 0.2336, 0.7073], ["F", "4a", 0.0989, 0.2773, 0.5199], ["F", "4a", 0.1996, 0.3574, 0.6832], ["F", "4a", 0.4479, 0.1355, 0.1267]], "relaxed_in": "r²SCAN+rVV10", "starting_structure": "a measured one from the Crystallography Open Database"}, "values": {"sites": {"Fe": {"Vzz_1e21_V_per_m2": -1.24, "asymmetry": 0.66}, "B": {"Vzz_1e21_V_per_m2": -0.076, "asymmetry": 0.98, "isotope": "11B", "quadrupole_coupling_size_MHz": 0.074, "highest_NQR_line_MHz": 0.043}, "C1": {"Vzz_1e21_V_per_m2": 0.84, "asymmetry": 0.24}, "C2": {"Vzz_1e21_V_per_m2": 0.83, "asymmetry": 0.29}, "C3": {"Vzz_1e21_V_per_m2": 3.71, "asymmetry": 0.29}, "C4": {"Vzz_1e21_V_per_m2": 3.84, "asymmetry": 0.34}, "C5": {"Vzz_1e21_V_per_m2": 0.84, "asymmetry": 0.43}, "C6": {"Vzz_1e21_V_per_m2": 0.83, "asymmetry": 0.25}, "C7": {"Vzz_1e21_V_per_m2": -2.51, "asymmetry": 0.44}, "C8": {"Vzz_1e21_V_per_m2": -2.53, "asymmetry": 0.11}, "C9": {"Vzz_1e21_V_per_m2": -2.69, "asymmetry": 0.33}, "O1": {"Vzz_1e21_V_per_m2": 6.6, "asymmetry": 0.95, "isotope": "17O", "quadrupole_coupling_size_MHz": 4.09, "highest_NQR_line_MHz": 1.09}, "O2": {"Vzz_1e21_V_per_m2": 7.09, "asymmetry": 0.92, "isotope": "17O", "quadrupole_coupling_size_MHz": 4.39, "highest_NQR_line_MHz": 1.17}, "O3": {"Vzz_1e21_V_per_m2": 7.07, "asymmetry": 0.79, "isotope": "17O", "quadrupole_coupling_size_MHz": 4.38, "highest_NQR_line_MHz": 1.2}, "N1": {"Vzz_1e21_V_per_m2": -4.62, "asymmetry": 0.14, "isotope": "14N", "quadrupole_coupling_size_MHz": 2.28, "highest_NQR_line_MHz": 1.79}, "N2": {"Vzz_1e21_V_per_m2": 3.49, "asymmetry": 0.98, "isotope": "14N", "quadrupole_coupling_size_MHz": 1.73, "highest_NQR_line_MHz": 1.72}, "N3": {"Vzz_1e21_V_per_m2": -4.48, "asymmetry": 0.18, "isotope": "14N", "quadrupole_coupling_size_MHz": 2.21, "highest_NQR_line_MHz": 1.76}, "N4": {"Vzz_1e21_V_per_m2": 3.5, "asymmetry": 0.92, "isotope": "14N", "quadrupole_coupling_size_MHz": 1.73, "highest_NQR_line_MHz": 1.69}, "N5": {"Vzz_1e21_V_per_m2": -3.26, "asymmetry": 0.95, "isotope": "14N", "quadrupole_coupling_size_MHz": 1.61, "highest_NQR_line_MHz": 1.59}, "H1": {"Vzz_1e21_V_per_m2": 2.8, "asymmetry": 0.11, "isotope": "2H", "quadrupole_coupling_size_MHz": 0.194, "highest_NQR_line_MHz": 0.15}, "H2": {"Vzz_1e21_V_per_m2": 2.73, "asymmetry": 0.03, "isotope": "2H", "quadrupole_coupling_size_MHz": 0.188, "highest_NQR_line_MHz": 0.143}, "H3": {"Vzz_1e21_V_per_m2": 2.78, "asymmetry": 0.03, "isotope": "2H", "quadrupole_coupling_size_MHz": 0.192, "highest_NQR_line_MHz": 0.146}, "H4": {"Vzz_1e21_V_per_m2": 2.78, "asymmetry": 0.04, "isotope": "2H", "quadrupole_coupling_size_MHz": 0.192, "highest_NQR_line_MHz": 0.146}, "H5": {"Vzz_1e21_V_per_m2": 2.73, "asymmetry": 0.03, "isotope": "2H", "quadrupole_coupling_size_MHz": 0.189, "highest_NQR_line_MHz": 0.143}, "H6": {"Vzz_1e21_V_per_m2": 2.84, "asymmetry": 0.03, "isotope": "2H", "quadrupole_coupling_size_MHz": 0.196, "highest_NQR_line_MHz": 0.148}, "H7": {"Vzz_1e21_V_per_m2": 2.72, "asymmetry": 0.06, "isotope": "2H", "quadrupole_coupling_size_MHz": 0.188, "highest_NQR_line_MHz": 0.144}, "H8": {"Vzz_1e21_V_per_m2": 2.69, "asymmetry": 0.05, "isotope": "2H", "quadrupole_coupling_size_MHz": 0.186, "highest_NQR_line_MHz": 0.142}, "H9": {"Vzz_1e21_V_per_m2": 2.84, "asymmetry": 0.03, "isotope": "2H", "quadrupole_coupling_size_MHz": 0.196, "highest_NQR_line_MHz": 0.148}, "H10": {"Vzz_1e21_V_per_m2": 2.72, "asymmetry": 0.03, "isotope": "2H", "quadrupole_coupling_size_MHz": 0.188, "highest_NQR_line_MHz": 0.142}, "H11": {"Vzz_1e21_V_per_m2": 2.74, "asymmetry": 0.03, "isotope": "2H", "quadrupole_coupling_size_MHz": 0.189, "highest_NQR_line_MHz": 0.143}, "H12": {"Vzz_1e21_V_per_m2": 2.92, "asymmetry": 0.11, "isotope": "2H", "quadrupole_coupling_size_MHz": 0.202, "highest_NQR_line_MHz": 0.157}, "H13": {"Vzz_1e21_V_per_m2": 2.84, "asymmetry": 0.04, "isotope": "2H", "quadrupole_coupling_size_MHz": 0.196, "highest_NQR_line_MHz": 0.149}, "H14": {"Vzz_1e21_V_per_m2": 2.74, "asymmetry": 0.03, "isotope": "2H", "quadrupole_coupling_size_MHz": 0.189, "highest_NQR_line_MHz": 0.144}, "H15": {"Vzz_1e21_V_per_m2": 2.82, "asymmetry": 0.03, "isotope": "2H", "quadrupole_coupling_size_MHz": 0.195, "highest_NQR_line_MHz": 0.148}, "H16": {"Vzz_1e21_V_per_m2": 2.82, "asymmetry": 0.04, "isotope": "2H", "quadrupole_coupling_size_MHz": 0.195, "highest_NQR_line_MHz": 0.148}, "F1": {"Vzz_1e21_V_per_m2": 14.1, "asymmetry": 0.02}, "F2": {"Vzz_1e21_V_per_m2": 14.0, "asymmetry": 0.04}, "F3": {"Vzz_1e21_V_per_m2": 14.0, "asymmetry": 0.05}, "F4": {"Vzz_1e21_V_per_m2": 14.3, "asymmetry": 0.01}}}, "ground_state": {"method": "r²SCAN+rVV10", "program": "dft", "energy_above_hull_meV_per_atom": 342, "magnetic_order": "none"}, "notes_on_the_results": {"notes": ["By Löwdin's projections, B's p orbital along the axis of Vzz holds 0.51 electrons, and the two across it 0.51 each on average. These counts move charge from anions to cations, so they compare only between sites with like neighbours, and to about 0.03 electron. In our tests an imbalance of under 0.2 electron followed the gradient poorly.", "Where the asymmetry is near 1, Vzz's sign and axis say little.", "The remaining notes are on the crystal's structure and ground state.", "Its volume ends 6% smaller than in the measured structure from which it began. The calculation leaves out thermal and zero-point expansion.", "In our tests on crystals of molecules, so narrow a gap in r²SCAN+rVV10 was typically 40 to 50% narrower than HSE06's."]}, "run_times": {"this_property": ["r²SCAN+rVV10 single point with electric field gradients (78 atoms, 63 k-points): 1.7 min on 16 vCPUs (Intel Xeon).", "r²SCAN+rVV10 single point (78 atoms, 63 k-points): 2.9 min on 16 vCPUs (Intel Xeon).", "Together these used 73 vCPU-minutes."]}}